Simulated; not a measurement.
{"formula": "SrCoNi2", "space_group": "R-3m", "property": "magnetic moments under pressure", "method": {"name": "r²SCAN, from cells of slightly less and more volume with the shape and atoms relaxed, at 0 K", "program": "dft", "known_error": "In our tests of r²SCAN on three strongly magnetic metals, the net moment's fall with pressure was within 12% of the measured one in two of them, but three times too small in YFe₂, and in 29 crystals whose d ln m/d ln V was 1 or more, another meta-GGA found no magnetic order in half, and typically differed by a factor of two in the rest."}, "notes": ["The remaining notes are on the crystal's structure and ground state.", "r²SCAN puts the magnetic metals Cr, Fe and Co too low in energy beside many of their compounds, so one that has been made can seem unstable, most of all where that element is among its competing phases.", "r²SCAN can give a metal moments that are too large, or that the real one lacks, and can choose the wrong order."], "caution": "The crystal's structure or ground state is in some doubt; see the notes after the results.", "values": {"log_moment_slope_with_log_volume": 0.56, "hydrostatic_bulk_modulus_GPa": 72.3}, "structure": {"cell": {"a": 4.05, "c": 15.686}, "sites": [["Sr", "3a", 0, 0, 0], ["Co", "3b", 0, 0, 0.5], ["Ni", "6c", 0, 0, 0.1862]], "relaxed_in": "r²SCAN", "starting_structure": "a calculated one from the Alexandria database"}, "ground_state": {"method": "r²SCAN", "program": "dft", "energy_above_hull_meV_per_atom": 50, "magnetic_order": "antiferromagnetic", "kind_of_order_is_decided_in_this_method": false}, "notes_on_the_results": {"notes": ["With 2% less and more volume (steps of 0.02 in ln V), and the shape and atoms relaxed, in the same magnetic order, the pressure changes by +1.50 and −1.39 GPa, which is a bulk modulus of 72.3 GPa. Each 1% of volume changes a by 0.25% and c by 0.50%.", "The integral of the spin density's size, which is 0.92 μB per atom, changes by −1.14% when squeezed and by +1.10% when stretched, so d ln m/d ln V is 0.56.", "The remaining notes are on the crystal's structure and ground state.", "The magnetic order is undecided, since the lowest states are too close to rank with confidence."]}, "run_times": {"this_property": ["r²SCAN relaxation in a fixed cell, 5 runs (8 atoms, 722 k-points, spin-polarised): from 12 s (2 steps) to 19 s (3 steps) on 16 vCPUs (Intel Xeon), summing to 72 s."]}}